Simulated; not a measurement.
{"formula": "Ca2Ge", "space_group": "Pnma", "property": "an insulator's band gap by Slater's half-occupation idea, a semilocal stand-in for GW", "method": {"name": "the DFT-1/2 method, starting from the crystal as relaxed in r²SCAN", "program": "VASP 6.6.1; Quantum ESPRESSO 7.5 for the free atoms' tabulated potentials", "run_in": "PBEsol-1/2", "in_general": "Ferreira, Marques and Teles's method (2008) adds to PBEsol the change in an atom's potential on losing half an electron, cut off to give the widest gap. It is self-consistent, without spin–orbit coupling. Against Tran and Blaha's measured gaps (2017), ours average 0.3 eV too wide for 32 semiconductors (at worst 1.0), and too narrow for five wide-gap oxides (0.5), seven wide-gap halides (1.0), and copper(I) oxide and halides (0.9). Quantum ESPRESSO's atomic code gives that change in the potential, and VASP the levels. Our own scripts trim the change, add it to the PAW data, choose the shells and radii, and find the band edges.", "caveats": ["Its base functional and its rule for d shells were kept here partly because the alternatives overshot measured gaps further, and this crystal may have been among those compared.", "This is the usual orthorhombic Ca₂Ge. A hexagonal structure has also been reported, whose bonds are implausible."]}, "values": {"band_gap_in_PBEsol-1/2_in_eV": 1.26, "excess_of_the_least_direct_gap_over_the_band_gap_in_PBEsol-1/2_in_eV": 0}, "structure": {"cell": {"a": 7.654, "b": 4.832, "c": 9.015}, "sites": [["Ca", "4c", 0.0188, 0.25, 0.1768], ["Ca", "4c", 0.1531, 0.25, 0.5757], ["Ge", "4c", 0.2536, 0.25, 0.8966]], "relaxed_in": "r²SCAN", "starting_structure": "a calculated one from the Materials Project"}, "notes_on_the_results": {"notes": ["Band gap in PBEsol-1/2, by VASP, on the structure that r²SCAN gave: 1.26 eV, direct, at Γ.", "In plain PBEsol, the valence top's projection on the atoms' orbitals is 61% Ge p and 37% Ca d. Half an electron was taken from Ge 4p.", "The radius was scanned on a coarser k-mesh, where plain PBEsol gives a gap of 0.30 eV. With Ge 4p's potential cut off at 2.22, 2.60 and 3.04 Å, the gap is 1.21, 1.23 and 0.87 eV, so 2.42 Å was taken, at the peak of a curve through those.", "With the correction, the projection is 71% Ge p and 27% Ca d at the valence top, and 66% Ca d and 26% Ca s at the conduction bottom.", "Band gap in r²SCAN itself, by our DFT code in the ground state: 0.60 eV, direct, at Γ."]}, "run_times": {"this_calculation": ["VASP, PBEsol-1/2 ground state and band-edge search, with the coarser runs that choose the correction (12 atoms, 60 k-points): 5.9 min on 16 vCPUs (AMD EPYC)."]}}